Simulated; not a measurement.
{"formula": "Zn5Te4S", "space_group": "Imm2", "property": "point defect", "of": {"defect": "Li on Zn's site", "site": ["Zn", "2a", 0, 0, 0]}, "method": {"name": "HSE06 supercell at one k-point, with the atoms held where r²SCAN+rVV10 left them after a search in PBEsol, and corrected for its size", "program": "VASP 6.6.1, with our DFT code for the band gap and the permittivities, and pydefect 0.10.1 for the correction"}, "notes": ["Only the nearest neighbours are listed, so longer bonds may be left out.", "A shallow level's depth isn't the hybrid's own, since the model takes its mass and permittivity from the study in r²SCAN.", "The remaining notes are on the crystal's structure and ground state.", "The gap in r²SCAN+rVV10 is typically 20 to 30% too narrow, by our tests.", "With spin–orbit coupling a gap in r²SCAN+rVV10 is usually too narrow, so it needn't be nearer the real one than the gap without."], "caution": "Some of these results are doubtful; see the notes after them.", "values": {"host_band_gap_eV": 1.97, "stable_charges": [0, -1], "transition_levels": [{"charges": "0/-1", "above_valence_band_eV": 0.05, "below_conduction_band_eV": 1.92, "kind": "shallow acceptor"}]}, "structure": {"cell": {"a": 4.204, "b": 21.059, "c": 5.909}, "sites": [["Zn", "2a", 0, 0, 0], ["Zn", "4d", 0, 0.2007, 0.0522], ["Zn", "4d", 0, 0.4113, 0.0535], ["Te", "4d", 0, 0.0953, 0.2894], ["Te", "4d", 0, 0.3048, 0.2916], ["S", "2b", 0, 0.5, 0.2928]], "relaxed_in": "r²SCAN+rVV10", "starting_structure": "a calculated one, made by putting other elements into a structure from the Materials Project or the Crystallography Open Database and relaxing it with the learned potential PET-OMat"}, "ground_state": {"method": "r²SCAN+rVV10", "program": "our DFT code", "energy_above_hull_meV_per_atom": 30, "magnetic_order": "none"}, "notes_on_the_results": {"notes": ["Charges from +1 to −1 were calculated, in a supercell of 50 atoms whose images lie 10.3 Å apart. There, at one mean-value k-point, away from Γ, VASP relaxed twelve defect structures with PBEsol, and then, with r²SCAN+rVV10, the best at each charge that the defect held. A relaxation stops, often at its first step in the second functional, once it is predicted to gain under 4 meV more in the first or 8 meV in the second, and that gain is counted. One that runs out of steps may have up to 50 meV left. The size correction (after Kumagai and Oba) uses a static permittivity of 10.1 to 10.5 by axis. Of three sites it is on the one that is lowest at a charge of −1, by 0.36 and 0.52 eV in PBEsol. Its other charges were started only there, and on another site its levels may differ.", "VASP then ran HSE06 on two of the defect's structures and on the perfect cell, with the atoms held. Those are the states that were stable in r²SCAN or might become so, and the hybrid hasn't tested any other charge. The valence-band top is the perfect cell's highest level, moved by r²SCAN's step from its k-point to the true top, and the gap of 2.0 eV is HSE06's by our DFT code. These values leave out spin–orbit coupling, which narrows the ground state's gap by 0.16 eV.", "As the Fermi level rises through the gap, the defect's charge goes from 0 to −1. (0/−1) is shallow: no deeper state of its hole was found, and a hydrogen-like model with a calculated band mass of 0.38 free-electron masses binds it by roughly 0.049 eV. No positive state was found to be stable in the gap.", "Counting from the valence-band top, the study from r²SCAN+rVV10's energies, in the same gap, has (0/−1) shallow, about 0.049 eV from the valence-band top by a hydrogen-like model.", "At a charge of −1, it has 2 S at 2.50 Å and 2 Te at 2.73 Å, where Zn had 2 S at 2.43 Å and 2 Te at 2.64 Å.", "In HSE06 some of the charge is in a band at a charge of 0, so that state is left out.", "These further numbers aren't settled. A state at a charge of 0 isn't counted, since some of the charge is in a band. If it is counted, then by HSE06's own states, at 0 and −1, (0/−1) lies 0.07 eV above the valence-band top. The energy of so spread a hole depends on the cell. At its one k-point, the perfect crystal's highest filled level lies 0.21 eV below the valence-band top, and the hole gains up to 0.10 eV by exchange with itself."], "on_the_method": {"known_error": "Only two deep acceptors' levels were checked, which were 0.06 and 0.13 eV deeper than measured."}}, "run_times": {"this_property": ["Our DFT code, r²SCAN single point, 2 runs (10 atoms): 11 s (40 k-points) and 23 s (200 k-points) on 4 vCPUs (AMD EPYC).", "Our DFT code, r²SCAN single point with band energies, 3 runs (10 atoms): from 10 s (40 k-points, bands at 8 k-points) to 23 s (40 k-points, bands at 60 k-points) on 4 vCPUs, summing to 46 s.", "Our DFT code, HSE06 single point with band energies (10 atoms, 48 k-points, bands at 1 k-point): 91 s on 16 vCPUs (AMD EPYC).", "Our DFT code, r²SCAN DFPT Γ-point phonons, permittivity and Born charges with their ground state (10 atoms, 64 k-points, 432-point k-mesh for the density and further k-points of its own for the field's response): 7.2 min on 4 vCPUs (Intel Xeon Platinum 8488C).", "pydefect, finite-size charge corrections, 12 runs: 2 to 3 s each on 4 vCPUs (AMD EPYC), summing to 25 s.", "Its runs, timed or not, include those on the perfect crystal, and the semilocal search for the defect's structures."]}}